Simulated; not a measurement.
{"formula": "Rb6ZrF12", "space_group": "R-3", "property": "plasma frequency and Fermi velocity", "method": {"name": "r²SCAN", "program": "The DFT code and BoltzTraP2 26.3.1", "known_error": "In our tests on 28 metals, its plasma frequencies missed the measured ones by 13% in the median and were mostly too high, most of all in the magnets Fe and FeSn, at 1.7 and 2.6 times the measured."}, "notes": ["BoltzTraP2 interpolated the bands from 244 irreducible k-points. The sums over the Fermi surface are at 300 K, without spin–orbit coupling. The plasma frequency is Drude's, unscreened. All electrons are taken to have one mean free path λ, which isn't calculated. Correlations that make electrons heavier are left out.", "These are the figures of the magnetic order that is given, and can change much with that order.", "The remaining notes are on the crystal's structure and ground state.", "r²SCAN can give a metal moments that are too large, or that the real one lacks, and can choose the wrong order."], "caution": "Some of these results are doubtful; see the notes after them.", "structure": {"cell": {"a": 11.626, "c": 10.828}, "sites": [["Rb", "18f", 0.0681, 0.4773, 0.3173], ["Zr", "3a", 0, 0, 0], ["F", "18f", 0.0427, 0.1616, 0.8971], ["F", "18f", 0.0742, 0.2551, 0.3925]], "relaxed_in": "r²SCAN", "starting_structure": "a calculated one from the Alexandria database"}, "values": {"plasma_frequency_eV": 0.15, "rms_fermi_velocity_1e5_m_per_s": 0.13, "resistivity_times_mean_free_path_1e-16_ohm_m2": 300, "lowest_plasma_frequency_eV": 0.12, "highest_plasma_frequency_eV": 0.17, "resistivity_times_mean_free_path_along_best_axis_1e-16_ohm_m2": 266, "resistivity_times_mean_free_path_along_worst_axis_1e-16_ohm_m2": 403, "spin_polarisation_of_current_percent": -100}, "ground_state": {"method": "r²SCAN", "program": "dft", "energy_above_hull_meV_per_atom": 70, "magnetic_order": "ferromagnetic", "kind_of_order_is_decided_in_this_method": false}, "notes_on_the_results": {"notes": ["The plasma frequency is 0.17 eV in the ab plane and 0.12 along c, with a root mean square of 0.15.", "The resistivity times λ is 266 × 10⁻¹⁶ Ω m² in the ab plane and 403 along c, with a harmonic mean of 300.", "The mean plasma frequency is 0.00 eV for the majority spin and 0.15 eV for the minority spin, which add in squares. In these sums the two spins have 0.00 and 1.12 states per eV and atom. With one relaxation time, the current's spin polarisation is 100%, in favour of the minority spin.", "A plasma frequency under 0.2 eV may be mostly the k-mesh's noise.", "The remaining notes are on the crystal's structure and ground state.", "The magnetic order is undecided, since the lowest states are too close to rank with confidence.", "The ground state's Fermi level lies less than 0.1 eV above a gap of about 1.1 eV, with 1 electron between them for every 19 atoms, and less than 0.1 eV below a gap of about 5.5 eV, with 2 holes between them for every 19 atoms. The crystal's carriers and moments are those of holes in its anions' p bands. A functional without exact exchange spreads such holes too far, and so can a hybrid on the same symmetric structure. A real crystal would probably trap them, on single anions or in bonds between two, and not be a magnetic metal."]}, "run_times": {"this_property": ["r²SCAN single point with band energies, 5 runs (19 atoms, 250 k-points, spin-polarised): from 32 s (bands at 34 k-points) to 69 s (bands at 320 k-points) on 16 vCPUs (Intel Xeon), summing to 4.6 min.", "BoltzTraP2, band interpolation and Boltzmann transport, 3 runs (19 atoms, 3 bands): from 2 s (34 irreducible k-points) to 3 s (244 irreducible k-points) on 4 vCPUs (AMD EPYC), summing to 7 s.", "Together these used 74 vCPU-minutes."]}}